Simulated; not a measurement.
{"formula": "SrV2O6", "space_group": "C2/c", "property": "band gap", "method": {"name": "HSE06, without phonons or spin–orbit coupling, but for the values that name the coupling", "program": "dft"}, "notes": ["HSE06's band edges were sought on its k-mesh, at points where the ground state's bands lie at or near their edges, and where its own levels pointed to a narrower gap. So a place that symmetry doesn't fix is usually taken from those bands, and is only rough.", "Coordinates of k are in the reciprocal axes of the conventional cell."], "structure": {"cell": {"a": 10.845, "b": 10.483, "c": 5.916, "beta": 109.01}, "sites": [["Sr", "4e", 0, 0.1231, 0.25], ["V", "8f", 0.2013, 0.4263, 0.2308], ["O", "8f", 0.1366, 0.0597, 0.6651], ["O", "8f", 0.1408, 0.4942, 0.45], ["O", "8f", 0.1598, 0.2757, 0.2019]], "relaxed_in": "r²SCAN", "starting_structure": "a calculated one from the Alexandria database"}, "values": {"band_gap_eV": 4.79, "gap_type": "indirect", "valence_top_at": "Γ", "conduction_bottom_at": "near k = (0.21, 0, −0.52)", "least_direct_gap_eV": 4.85, "least_direct_gap_at": "near k = (0.14, 0, 0.43)", "band_gap_with_spin_orbit_eV": 4.79}, "ground_state": {"method": "r²SCAN", "program": "dft", "energy_above_hull_meV_per_atom": 22, "band_gap_eV": 3.62, "magnetic_order": "none"}, "notes_on_the_results": {"notes": ["Spin–orbit coupling doesn't change the gap in r²SCAN on this structure, and so is taken not to change HSE06's.", "The remaining notes are on the crystal's structure and ground state.", "The crystal lies 22 meV per atom above another structure of this formula, a measured one (COD 1540209) in space group Pnma."], "on_the_method": {"known_error": "In our tests on 35 oxides of early transition metals to which it gave over 4 eV, HSE06's gap was always wider than the measured one, mostly an edge of absorption, by 1.0 eV on average."}}, "run_times": {"this_property": ["HSE06 single point with band energies (18 atoms, 18 k-points, bands at 3 k-points): 18 s on 16 vCPUs (AMD EPYC).", "r²SCAN+SOC single point with band energies (18 atoms, 36 k-points, with a search for the band edges over many further k-points): 12 s on 16 vCPUs (AMD EPYC).", "Together these used 8.0 vCPU-minutes.", "Of these, the runs added for a study of the band edges with spin–orbit coupling (methods run: r²SCAN+SOC) used 3.2 vCPU-minutes.", "A calculation may also rest on runs that weren't added for it."]}}